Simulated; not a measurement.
{"material": "amorphous SiO₂/largely crystalline HfO₂ with an oxide layer of 75% Al and 25% Te", "family": "dipole layers between amorphous silica and largely crystalline hafnia", "design": {"dopant": "Al", "codopant": "Te", "share": 25}, "added_cations_1e14_per_cm2": {"Al": 5.44, "Te": 1.81}, "method": "Learned potentials made this structure. NEP89 quenched the two films, and PET-MAD relaxed them, and then, with every mass set to 25 u, melted the middle of the stack at 5000 K, held it at 3200 K for 4.5 ps, cooled it to 1400 K in 9 ps and then to 100 K, and relaxed it. r²SCAN at 500 eV (PAW, Γ point, dipole correction) then relaxed it for up to 12 steps, towards 0.12 eV/Å. Atoms tagged 0 stayed where the potentials put them, and those tagged 2 moved as one body. The undoped stacks' and crystalline oxides' values were calculated beforehand in the DFT code, with the same PAW files. A threshold shift is the vacuum step of a blank, which is the same stack with a layer of HfO₂, less this stack's.", "check_against_measurements": "This method missed its check: for six elements, differences between mean shifts were 0.32 V off, where 0.25 was allowed and predicting no change gives 0.44. That supports a large change's direction, and not its size. The other quantities are unchecked. Measured with Al alone, in other stacks: +40 mV for each 10¹⁴/cm² (Suarez-Segovia et al., IEEE Electron Device Letters), and +0.12 V for 0.56 nm of its oxide (Zheng et al., IEEE Transactions on Electron Devices, 2022). No measured shift was compared for Te.", "limits": "There is no silicon channel, gate metal or fixed charge, and the layer was put at the interface by hand. The potentials have no explicit long-range electrostatics. PET-MAD's energies favour large dipoles more than r²SCAN's do, so it probably exaggerates differences between layers. The slab's free faces can set its gap. The melt's height is fixed by an assumed volume for each oxide, which the added thickness mostly repeats.", "note": "This is one small glass. Its step scatters from glass to glass by 0.6 to 1.2 V, depending on the layer, so only the mean of many is a prediction. A state's shares are as the DFT code divides it among the atoms, and another division would give other shares.", "zero_of_the_shifts": "The blank only adds HfO₂ to HfO₂, which should shift nothing, yet its vacuum step lies 0.26 ± 0.05 V from that of the stack with no layer, for an unknown cause. So the zero of these shifts is unsure by about that much, and those from the blank were mostly more negative than the measured ones. This layer's mean shift is negative from the blank and positive from the stack with no layer, so the calculation doesn't show which way it moves a threshold.", "threshold_shift_of_all_cells_V": {"mean": -0.056, "standard_error": 0.079, "cells": 127, "mean_from_the_stack_with_no_layer": 0.21}, "r2SCAN": {"vacuum_step_hafnia_less_silica_eV": -1.232, "slab_gap_eV": 4.1, "highest_filled_state_shares": {"Si": 0.0, "O": 0.95, "Hf": 0.05, "Al": 0.0, "Te": 0.0}, "lowest_empty_state_shares": {"Si": 0.01, "O": 0.46, "Hf": 0.03, "Al": 0.02, "Te": 0.49}, "threshold_shift_V": -0.633, "largest_force_left_eV_per_angstrom": 0.081, "dopants": {"Al": {"effective_coordination_number": 4.38, "oxygen_bond_angstrom": 1.809, "share_of_its_oxygens_on_Si": 0.32, "share_of_its_oxygens_on_Hf": 0.55}, "Te": {"effective_coordination_number": 2.96, "oxygen_bond_angstrom": 1.864, "share_of_its_oxygens_on_Si": 0.17, "share_of_its_oxygens_on_Hf": 0.33}}, "Si_O_Si_bridges": 43, "oxygens_on_one_Si": 10, "O_O_bonds": 0}, "structure_from_the_learned_potentials": {"cell_angstrom": [10.5, 10.5, 29.0], "elements": "Si O O O O Si O Si O O O O O O O O Si O O O O Si Si O Si Si Si Si O O O O O O O O O Si O O O Si Si O O O Si O Si Si Si Si O O Si O O O O O O O Si Si O O Si Si O Si O O O O O O O Hf O O O O O O Hf Hf Hf Hf Hf Hf Hf O O Hf Hf Hf Hf Hf Hf Hf Hf Hf Hf O O O O O Hf O O O Hf O O Hf O O O O O O O O O O O O O Hf O O Hf O O O O O Hf O O O O O O Al Al O Al Al Al O O O O O O Al O O Te Te O O O", "tags": "000001100110010111111111100010001000000110111110011101001001010011111110221112121112121112222121111112212212211121221112221222122211222211122112111111111111111111111", "positions_angstrom": [[9.438, 1.567, 7.464], [3.667, 6.087, 7.624], [10.252, 8.343, 5.844], [7.912, 2.169, 7.617], [0.241, 3.894, 8.745], [1.598, 10.499, 13.865], [6.158, 2.034, 14.006], [0.986, 3.529, 7.372], [6.335, 0.138, 7.379], [7.095, 5.883, 11.549], [4.615, 10.262, 11.322], [3.45, 8.221, 9.147], [4.907, 9.695, 5.487], [1.396, 1.947, 10.956], [9.073, 8.654, 8.343], [2.026, 3.56, 12.829], [1.592, 4.391, 14.167], [6.633, 1.433, 11.546], [9.698, 4.909, 11.286], [5.346, 9.992, 13.867], [3.454, 8.365, 13.292], [6.381, 7.158, 10.849], [7.295, 2.12, 12.846], [2.436, 5.805, 14.204], [9.651, 4.721, 9.62], [6.342, 1.71, 7.734], [2.511, 9.424, 8.557], [1.383, 8.343, 6.047], [1.092, 9.492, 12.668], [2.467, 2.821, 7.494], [5.47, 8.047, 7.427], [5.261, 2.635, 6.918], [7.533, 3.69, 12.529], [9.355, 0.16, 6.684], [1.267, 4.969, 6.698], [10.402, 2.577, 6.608], [9.43, 6.233, 9.084], [3.481, 10.419, 5.899], [10.253, 1.352, 8.858], [1.726, 10.254, 9.67], [5.4, 6.622, 9.661], [2.72, 5.62, 6.377], [5.968, 0.647, 14.814], [8.129, 4.043, 9.775], [5.617, 1.596, 9.261], [5.667, 8.008, 12.007], [2.554, 2.218, 12.084], [7.583, 8.795, 6.098], [6.082, 9.27, 6.563], [5.195, 1.25, 10.82], [4.679, 9.183, 12.612], [9.094, 7.718, 9.627], [2.229, 6.995, 5.613], [9.942, 0.151, 11.046], [9.071, 9.065, 6.755], [2.196, 9.582, 5.328], [2.678, 0.991, 13.172], [1.453, 8.596, 7.653], [3.56, 4.339, 5.711], [7.611, 7.98, 10.216], [3.37, 10.364, 7.539], [10.18, 8.091, 10.788], [4.518, 7.212, 8.436], [3.714, 2.834, 6.398], [8.68, 1.53, 13.32], [0.019, 4.625, 14.518], [10.199, 9.305, 11.881], [8.053, 4.594, 11.341], [2.254, 3.632, 15.471], [0.591, 0.833, 10.124], [4.008, 2.292, 11.325], [3.457, 1.497, 5.468], [0.426, 9.725, 21.645], [3.93, 1.951, 21.853], [0.546, 7.682, 14.748], [4.216, 6.358, 19.1], [3.995, 8.837, 18.114], [7.429, 0.479, 23.234], [5.657, 3.52, 19.994], [7.425, 9.725, 21.647], [7.552, 8.617, 17.921], [2.833, 7.045, 16.301], [2.164, 3.38, 19.978], [5.677, 6.886, 23.665], [7.507, 4.454, 19.56], [3.928, 0.477, 23.232], [9.086, 1.975, 18.033], [7.474, 9.961, 19.531], [2.349, 7.259, 18.27], [2.177, 8.316, 22.13], [9.178, 3.069, 22.149], [9.176, 4.443, 23.618], [2.179, 1.629, 23.669], [9.228, 6.972, 18.49], [5.678, 8.316, 22.129], [0.528, 9.779, 19.512], [3.428, 4.981, 16.189], [5.624, 1.938, 17.89], [5.647, 7.536, 18.263], [3.875, 4.382, 19.384], [3.828, 10.217, 19.592], [7.427, 5.736, 23.244], [3.927, 5.736, 23.243], [5.88, 8.567, 20.008], [9.177, 6.885, 23.664], [5.676, 9.69, 23.596], [8.489, 8.032, 15.668], [2.175, 4.443, 23.618], [5.679, 3.068, 22.15], [2.002, 0.63, 20.132], [9.731, 5.089, 17.475], [9.618, 10.478, 16.45], [0.427, 5.735, 23.242], [5.05, 4.718, 14.937], [3.926, 4.476, 21.664], [0.428, 0.479, 23.232], [7.456, 0.608, 17.738], [5.73, 0.602, 19.543], [0.538, 8.478, 17.695], [0.426, 4.477, 21.663], [5.677, 4.444, 23.618], [7.428, 4.478, 21.663], [2.221, 8.567, 19.963], [0.428, 1.954, 21.854], [9.18, 9.688, 23.597], [2.176, 6.885, 23.663], [4.61, 3.846, 17.556], [3.928, 7.199, 21.848], [0.426, 7.199, 21.846], [9.178, 8.315, 22.13], [2.35, 5.094, 18.04], [9.163, 3.194, 19.89], [2.179, 3.068, 22.149], [9.178, 1.628, 23.671], [7.427, 7.199, 21.846], [7.43, 1.954, 21.855], [9.342, 0.485, 19.448], [1.361, 0.328, 17.84], [0.36, 4.504, 19.331], [5.68, 1.628, 23.672], [2.179, 9.69, 23.598], [0.694, 6.515, 19.164], [9.216, 8.49, 19.947], [3.923, 9.724, 21.644], [7.154, 6.159, 18.579], [2.398, 7.634, 14.587], [8.045, 9.659, 16.531], [7.487, 0.112, 15.166], [9.238, 1.134, 14.923], [0.802, 9.863, 16.489], [1.927, 1.814, 18.764], [9.161, 2.571, 16.025], [2.049, 9.561, 15.176], [5.654, 6.932, 16.317], [0.438, 0.853, 14.539], [3.685, 1.577, 18.534], [7.374, 3.116, 18.038], [9.405, 4.325, 15.863], [9.092, 8.95, 13.047], [9.138, 5.662, 19.969], [6.349, 6.023, 14.81], [9.344, 7.354, 14.137], [7.865, 5.133, 15.462], [5.219, 1.004, 16.194], [0.512, 2.747, 18.196]]}, "structure_after_r2SCAN": {"cell_angstrom": [10.5, 10.5, 29.0], "elements": "Si O O O O Si O Si O O O O O O O O Si O O O O Si Si O Si Si Si Si O O O O O O O O O Si O O O Si Si O O O Si O Si Si Si Si O O Si O O O O O O O Si Si O O Si Si O Si O O O O O O O Hf O O O O O O Hf Hf Hf Hf Hf Hf Hf O O Hf Hf Hf Hf Hf Hf Hf Hf Hf Hf O O O O O Hf O O O Hf O O Hf O O O O O O O O O O O O O Hf O O Hf O O O O O Hf O O O O O O Al Al O Al Al Al O O O O O O Al O O Te Te O O O", "tags": "000001100110010111111111100010001000000110111110011101001001010011111110221112121112121112222121111112212212211121221112221222122211222211122112111111111111111111111", "positions_angstrom": [[9.438, 1.567, 7.464], [3.667, 6.087, 7.624], [10.252, 8.343, 5.844], [7.912, 2.169, 7.617], [0.241, 3.894, 8.745], [1.807, 10.359, 13.713], [6.352, 1.889, 14.002], [0.986, 3.529, 7.372], [6.335, 0.138, 7.379], [7.11, 5.784, 11.492], [4.782, 10.18, 11.26], [3.45, 8.221, 9.147], [4.907, 9.695, 5.487], [1.468, 1.919, 10.915], [9.073, 8.654, 8.343], [2.222, 3.474, 12.731], [1.845, 4.298, 14.072], [6.758, 1.372, 11.503], [9.719, 4.87, 11.265], [5.547, 9.86, 13.806], [3.591, 8.308, 13.186], [6.434, 7.078, 10.806], [7.435, 2.037, 12.804], [2.713, 5.684, 14.069], [9.656, 4.721, 9.601], [6.342, 1.71, 7.734], [2.511, 9.424, 8.557], [1.383, 8.343, 6.047], [1.293, 9.377, 12.5], [2.467, 2.821, 7.494], [5.47, 8.047, 7.427], [5.261, 2.635, 6.918], [7.594, 3.626, 12.518], [9.355, 0.16, 6.684], [1.267, 4.969, 6.698], [10.402, 2.577, 6.608], [9.43, 6.233, 9.084], [3.481, 10.419, 5.899], [10.253, 1.352, 8.858], [1.732, 10.244, 9.663], [5.423, 6.599, 9.63], [2.72, 5.62, 6.377], [6.222, 0.468, 14.758], [8.158, 4.0, 9.741], [5.684, 1.592, 9.25], [5.791, 7.909, 12.003], [2.684, 2.122, 11.994], [7.583, 8.795, 6.098], [6.082, 9.27, 6.563], [5.319, 1.183, 10.788], [4.833, 9.111, 12.548], [9.127, 7.714, 9.613], [2.229, 6.995, 5.613], [10.002, 0.121, 11.053], [9.071, 9.065, 6.755], [2.196, 9.582, 5.328], [2.877, 0.872, 13.039], [1.453, 8.596, 7.653], [3.56, 4.339, 5.711], [7.659, 7.939, 10.228], [3.37, 10.364, 7.539], [10.256, 8.062, 10.725], [4.518, 7.212, 8.436], [3.714, 2.834, 6.398], [8.847, 1.482, 13.218], [0.278, 4.539, 14.417], [10.341, 9.258, 11.824], [8.085, 4.517, 11.31], [2.534, 3.518, 15.348], [0.611, 0.83, 10.108], [4.125, 2.216, 11.242], [3.457, 1.497, 5.468], [0.803, 9.539, 21.479], [4.307, 1.765, 21.687], [0.813, 7.517, 14.58], [4.578, 6.178, 18.934], [4.356, 8.665, 17.964], [7.806, 0.292, 23.068], [6.024, 3.329, 19.817], [7.802, 9.538, 21.48], [7.888, 8.461, 17.775], [3.141, 6.902, 16.154], [2.527, 3.202, 19.817], [6.054, 6.699, 23.498], [7.877, 4.288, 19.396], [4.305, 0.291, 23.066], [9.449, 1.808, 17.883], [7.83, 9.792, 19.388], [2.708, 7.086, 18.128], [2.554, 8.13, 21.963], [9.555, 2.883, 21.983], [9.553, 4.257, 23.452], [2.556, 1.442, 23.503], [9.581, 6.804, 18.348], [6.055, 8.129, 21.963], [0.882, 9.61, 19.372], [3.757, 4.827, 16.039], [5.989, 1.78, 17.797], [6.003, 7.368, 18.108], [4.237, 4.206, 19.223], [4.184, 10.046, 19.439], [7.804, 5.549, 23.078], [4.304, 5.55, 23.077], [6.242, 8.387, 19.853], [9.554, 6.698, 23.498], [6.053, 9.504, 23.43], [8.811, 7.86, 15.562], [2.552, 4.257, 23.452], [6.056, 2.881, 21.984], [2.361, 0.453, 19.991], [10.04, 4.913, 17.334], [9.93, 10.348, 16.304], [0.804, 5.548, 23.076], [5.336, 4.572, 14.737], [4.302, 4.289, 21.498], [0.805, 0.292, 23.066], [7.803, 0.45, 17.612], [6.086, 0.429, 19.424], [0.842, 8.315, 17.558], [0.803, 4.29, 21.497], [6.054, 4.257, 23.452], [7.805, 4.291, 21.497], [2.582, 8.385, 19.802], [0.805, 1.767, 21.688], [9.557, 9.502, 23.431], [2.553, 6.698, 23.496], [4.951, 3.678, 17.39], [4.305, 7.013, 21.681], [0.803, 7.012, 21.68], [9.555, 8.128, 21.963], [2.705, 4.933, 17.901], [9.53, 3.019, 19.724], [2.556, 2.881, 21.983], [9.555, 1.441, 23.505], [7.804, 7.012, 21.68], [7.806, 1.767, 21.689], [9.702, 0.305, 19.294], [1.715, 0.152, 17.706], [0.721, 4.334, 19.177], [6.057, 1.442, 23.505], [2.556, 9.504, 23.432], [1.042, 6.344, 19.0], [9.571, 8.312, 19.796], [4.3, 9.538, 21.478], [7.505, 6.005, 18.456], [2.643, 7.486, 14.466], [8.37, 9.504, 16.395], [7.763, -0.058, 15.039], [9.478, 1.007, 14.769], [1.091, 9.702, 16.388], [2.283, 1.638, 18.623], [9.466, 2.42, 15.886], [2.25, 9.451, 15.04], [5.948, 6.717, 16.174], [0.63, 0.74, 14.293], [4.042, 1.422, 18.417], [7.736, 2.957, 17.881], [9.671, 4.172, 15.736], [9.312, 8.87, 13.043], [9.508, 5.485, 19.824], [6.647, 5.855, 14.651], [9.613, 7.216, 14.002], [8.121, 4.95, 15.343], [5.518, 0.763, 16.166], [0.878, 2.571, 18.032]]}, "run_times": ["melt and quench of 2 cells with the learned potential PET-MAD, 64 runs (165 atoms): 1,908 to 4,987 s each on 4 vCPUs (AMD EPYC, Intel Xeon).", "r²SCAN relaxation, 128 runs (165 atoms): 108 to 736 s each on 16 vCPUs (AMD EPYC, Intel Xeon).", "HSE06 single point, 4 runs (165 atoms): 373 to 729 s each on 16 vCPUs (AMD EPYC, Intel Xeon)."]}